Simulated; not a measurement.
{"formula": "BaPd2Au", "space_group": "R-3m", "property": "optical response and colour of a metal", "method": {"name": "r²SCAN", "program": "dft", "known_error": "In our tests on 21 metals, its reflectance near 633 nm missed the measured one by 4 percentage points in the median, but by 19 to 28 in copper, TiN and AuAl₂, and in an earlier test by 38 in VN."}, "notes": ["The spectrum is that of independent particles, without local fields or spin–orbit coupling. The free electrons' damping isn't calculated, but taken as 0.1 eV. The transitions between bands are smeared by 0.1 eV, and their lifetimes, which would smooth peaks and dips, are left out.", "r²SCAN puts the filled d bands of Au too high, so any transitions from them begin too low, in a true metal by some tenths of an eV.", "The lowest plasmon is taken as the first energy at which ε₁ rises through zero with an ε₂ under 2, or under 5 if that zero is sharp. The strongest peak of energy loss can lie far higher. Over 8 eV ε₁ often grazes zero, so the plasmon can be many eV wide, and another zero could have counted. Its energy hasn't been tested against measurement."], "values": {"unscreened_plasma_energy_of_free_electrons_eV": 5.17, "least_unscreened_plasma_energy_over_polarisations_eV": 2.53, "polarisation_of_plasmon_and_onset": "across c", "lowest_plasmon_eV": 20.17, "interband_onset_eV": null, "reflectance_percent": {"450 nm": 43, "550 nm": 47, "633 nm": 49, "650 nm": 50}, "permittivity_at_633_nm": {"ε1": 0.3, "ε2": 8.5}, "interband_ε2": {"0.5 eV": 4.7, "0.75 eV": 5.5, "1 eV": 11, "1.25 eV": 11, "1.5 eV": 9.9, "2 eV": 8.4, "3 eV": 7.4, "5 eV": 4.3}, "colour_CIELAB": {"L*": 74, "a*": 0, "b*": 4, "C*": 4}, "sunlight_absorbed_by_an_opaque_piece_percent": 47, "daylight_through_a_10_nm_film_percent": 38, "width_of_hyperbolic_range_eV": 0.24, "absorption_of_a_small_sphere_in_water_um2_per_um3": {"400 to 700 nm": 23, "700 to 1350 nm": 5.3}, "mean_interband_ε2_from_800_to_2500_nm": 8.6}, "structure": {"cell": {"a": 4.668, "c": 15.715}, "sites": [["Ba", "3a", 0, 0, 0], ["Pd", "6c", 0, 0, 0.189], ["Au", "3b", 0, 0, 0.5]], "relaxed_in": "r²SCAN", "starting_structure": "a calculated one from the Alexandria database"}, "ground_state": {"method": "r²SCAN", "program": "dft", "energy_above_hull_meV_per_atom": 59, "magnetic_order": "none"}, "notes_on_the_results": {"notes": ["A reflectance is a flat surface's at normal incidence, and the colour is that of its mirror reflection in daylight. They and ε are means over polarisations. The film is free-standing, and the sunlight is AM1.5G. The sphere is far smaller than the wavelength, and a value for a range is a mean over photon energy.", "The crystal is so anisotropic that the film is calculated from the whole tensor of ε, and not from its mean. The film's value is the daylight that passes through flat grains which are much wider than the wavelength, averaged over all their orientations, for unpolarised light that falls face on. A single crystal 10 nm thick would pass 35 to 41%, depending on its orientation. A film whose grains are far smaller than its thickness would pass 39%, by Bruggeman's effective medium. We haven't tested either model of the grains against a measured film, and grains of a size between them can give a value outside both.", "The free electrons' plasma energy is 5.17 eV (6.1 across c and 2.5 along c). The plasmon is given for light polarised across c, where the crystal conducts best. That polarisation's ε₁ first rises through zero at 6.11 eV, but with an ε₂ of 2.1 that is too damped to count as a plasmon. With such a loss a zero counts only if its width is under a fifth of its energy, and this one's width is 2.50 eV. The lowest zero that is sharp, or has little loss, is the plasmon at 20.17 eV. By axis, the lowest plasmons are: none under 8 eV (a zero at 6.11 eV is too damped) across c and 0.76 eV along c.", "Up to 8 eV, the mean ε₂ of the transitions between bands has local peaks of 11 at 1.2 eV and 8.0 at 4.3 eV. For light polarised across c, the ε₂ of the transitions between bands is already over 1 at 0.3 eV, the lowest energy that is looked at, so no onset is given. A clear window, in which it stays under 1 just above the plasmon, is looked for only where the plasmon lies under 5 eV.", "At 633 nm, by axis, ε is −5.3 + 9.7i across c and 12 + 6.3i along c. Depending on the polarisation, it reflects 56% across c and 34% along c, a contrast of 23 points by the unrounded values.", "The absorption of a small sphere of it in water has no strong, clear peak between 0.5 and 5 eV, but rises to 79 μm² per μm³ by 5 eV. The sphere's plasmon needs ε₁ near −3.5 and a small ε₂.", "From 0.81 eV to 1.05 eV the crystal is hyperbolic: ε₁ is negative for one polarisation and positive for another, and in both larger in size than ε₂. The loss matters least at 0.84 eV, where ε is −32 + 18i across c and 2.3 + 1.3i along c. Its lower end is set by the positive ε₁, and just beyond it ε is 1.2 + 1.5i along c. Its upper end is set by the negative ε₁, and just beyond it ε is −19 + 19i across c.", "The remaining notes are on the crystal's structure and ground state.", "The crystal lies 59 meV per atom above another structure of this formula, one built by analogy with a form of SrPd₂Au, in space group R-3m too but with its atoms arranged differently."]}, "run_times": {"this_property": ["r²SCAN single point with independent-particle optics (4 atoms, 675 k-points, 78 bands, k·p interpolation between the k-points): 86 s on 4 vCPUs (Intel Xeon)."]}}